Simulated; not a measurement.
{"material": "amorphous Al₀.₅Si₀.₅O₁.₅N₀.₁₇ on GaN", "family": "amorphous insulators on GaN and silicon carbide", "design": {"channel": "GaN", "host": "Al", "guest": "Si", "share": 0.5, "nitrogen": 0.1}, "what": "one periodic stack of amorphous Al₀.₅Si₀.₅O₁.₅N₀.₁₇ and GaN(0001), with two interfaces", "formula": "Al24Ga120H18N128O81Si24", "method": "Quenched from the melt with the learned potential PET-MAD, and partly relaxed in r²SCAN with the channel's inner planes held. The barriers use this stack's line-up, HSE06 edges for the channel, and dielectric-dependent PBE0 edges for the vibrating glass. The channel is two mirrored halves, whose backs are capped with hydrogen and face each other across a gap.", "check_against_measurements": {"summary": "Barriers for holes were compared with 18 photoemission values from three groups, mostly of simple oxides on GaN. A change of insulator within one group's values was 0.63 eV off, against 1.03 eV for predicting no change, but among the metal oxides alone it was hardly better than predicting no change. Barriers for electrons failed the same check (1.6 eV off, no better than no change), and oxynitrides, the interface's own dipole and the other properties are unchecked.", "properties": {"barrier for holes": {"bar": "missed, with an error in a change of 0.63 eV, where 0.5 was allowed and predicting no change gives 1.03", "least_change_taken_as_resolved": "0.65 eV"}}, "failed": {"barrier for electrons": "an error in a change of 1.63 eV, against a bar of 0.50 and 1.60 for predicting no change"}}, "known_limit": "Against 12 measured cases on GaN and SiC, ten of this method's conduction edges were within about 0.8 eV, as often high as low. MgO's was about 3 eV too low, and that of an oxide of Al and Ti 1.5 eV too high. So a change in the barrier for electrons between insulators was no better than predicting none.", "caveats": ["By our own rule, a cell is partly crystallised if its cations' strongest Bragg peak is over half a perfect crystal's. Glassy ones have 0.15 to 0.4 of it, and some lie between.", "The hybrid's gaps of these glasses can miss those of real films by about 2 eV either way. Silica's is 9.9 eV against a measured 8.9 (Afanas'ev and Stesmans, 2000), and MgO's barriers on GaN are 2.3 eV for holes and 0.1 for electrons, against a measured 1.2 and 2.8 (Supardan and colleagues, 2019)."], "against_photoemission": "This very pair wasn't compared. In the check's Al₂O₃ on GaN, the insulator's conduction edge over the channel's valence edge is 0.13 eV above the median of 3 series of measurements (whose values span 0.8 eV), and the barrier for holes is within 0.1 eV of the median of 2 series of measurements (whose values span 0.8 eV). In the check's Al₀.₆₄Ti₀.₃₆O₁.₆₈ on GaN, the insulator's conduction edge over the channel's valence edge is 1.55 eV above one group's measured value, and the barrier for holes is 0.66 eV above one group's measured value. In the check's SiO₂ on GaN, the barrier for holes is within 0.1 eV of the median of 2 series of measurements (whose values span 1.2 eV). Nitrogen moves the valence edge, and this design may miss by another amount.", "quench_ps": 13.8, "partly_crystallised": false, "strongest_bragg_peak_of_the_cations": 0.176, "barriers_ev": {"electrons": 3.948, "holes": 0.386}, "r2scan_gap_at_one_k_point_ev": 0.461, "largest_force_left_ev_angstrom": 0.137, "structure_from_learned_potential": {"lattice_angstrom": [[9.567, 5.524, 0.0], [-9.567, 5.524, 0.0], [0.0, 0.0, 47.865]], "sites_fractional": [["Ga", 0.008, 0.5068, 0.584], ["Ga", 0.1698, 0.8347, 0.5836], ["Ga", 0.9928, 0.9813, 0.5868], ["Ga", 0.1598, 0.3225, 0.5883], ["Ga", 0.3384, 0.6671, 0.5877], ["Ga", 0.3365, 0.1663, 0.5862], ["Ga", 0.507, 0.4952, 0.5888], ["Ga", 0.6608, 0.8304, 0.5843], ["Ga", 0.4931, 0.9973, 0.5868], ["Ga", 0.6742, 0.3386, 0.587], ["Ga", 0.8333, 0.678, 0.586], ["Ga", 0.8318, 0.1673, 0.5805], ["N", 0.176, 0.6687, 0.5723], ["N", 0.3325, 0.0017, 0.5714], ["N", 0.16, 0.1567, 0.5745], ["N", 0.3327, 0.493, 0.5763], ["N", 0.4978, 0.8323, 0.5725], ["N", 0.5058, 0.332, 0.5726], ["N", 0.6646, 0.667, 0.5722], ["N", 0.8331, 0.9987, 0.5736], ["N", 0.6634, 0.1639, 0.573], ["N", 0.839, 0.5103, 0.5733], ["N", 0.0026, 0.8294, 0.5698], ["N", 0.9999, 0.3342, 0.5724], ["Ga", 0.1688, 0.6676, 0.5315], ["Ga", 0.3333, 0.0008, 0.5314], ["Ga", 0.1659, 0.1648, 0.5329], ["Ga", 0.3339, 0.4991, 0.5335], ["Ga", 0.4989, 0.8331, 0.5318], ["Ga", 0.5009, 0.3335, 0.5322], ["Ga", 0.6663, 0.6657, 0.5317], ["Ga", 0.8338, 0.9986, 0.5314], ["Ga", 0.6642, 0.1662, 0.5316], ["Ga", 0.8336, 0.5019, 0.5322], ["Ga", 0.0001, 0.8326, 0.5305], ["Ga", 0.0015, 0.3344, 0.5312], ["N", 0.0, 0.5, 0.5185], ["N", 0.1667, 0.8333, 0.5185], ["N", 0.0, 0.0, 0.5185], ["N", 0.1667, 0.3333, 0.5185], ["N", 0.3333, 0.6667, 0.5185], ["N", 0.3333, 0.1667, 0.5185], ["N", 0.5, 0.5, 0.5185], ["N", 0.6667, 0.8333, 0.5185], ["N", 0.5, 0.0, 0.5185], ["N", 0.6667, 0.3333, 0.5185], ["N", 0.8333, 0.6667, 0.5185], ["N", 0.8333, 0.1667, 0.5185], ["Ga", 0.0, 0.5, 0.4777], ["Ga", 0.1667, 0.8333, 0.4777], ["Ga", 0.0, 0.0, 0.4777], ["Ga", 0.1667, 0.3333, 0.4777], ["Ga", 0.3333, 0.6667, 0.4777], ["Ga", 0.3333, 0.1667, 0.4777], ["Ga", 0.5, 0.5, 0.4777], ["Ga", 0.6667, 0.8333, 0.4777], ["Ga", 0.5, 0.0, 0.4777], ["Ga", 0.6667, 0.3333, 0.4777], ["Ga", 0.8333, 0.6667, 0.4777], ["Ga", 0.8333, 0.1667, 0.4777], ["N", 0.1667, 0.6667, 0.4643], ["N", 0.3333, 1.0, 0.4643], ["N", 0.1667, 0.1667, 0.4643], ["N", 0.3333, 0.5, 0.4643], ["N", 0.5, 0.8333, 0.4643], ["N", 0.5, 0.3333, 0.4643], ["N", 0.6667, 0.6667, 0.4643], ["N", 0.8333, 1.0, 0.4643], ["N", 0.6667, 0.1667, 0.4643], ["N", 0.8333, 0.5, 0.4643], ["N", 0.0, 0.8333, 0.4643], ["N", 1.0, 0.3333, 0.4643], ["Ga", 0.1667, 0.6667, 0.4234], ["Ga", 0.3333, 1.0, 0.4234], ["Ga", 0.1667, 0.1667, 0.4234], ["Ga", 0.3333, 0.5, 0.4234], ["Ga", 0.5, 0.8333, 0.4234], ["Ga", 0.5, 0.3333, 0.4234], ["Ga", 0.6667, 0.6667, 0.4234], ["Ga", 0.8333, 1.0, 0.4234], ["Ga", 0.6667, 0.1667, 0.4234], ["Ga", 0.8333, 0.5, 0.4234], ["Ga", 0.0, 0.8333, 0.4234], ["Ga", 1.0, 0.3333, 0.4234], ["N", 0.0, 0.5, 0.41], ["N", 0.1667, 0.8333, 0.41], ["N", 0.0, 0.0, 0.41], ["N", 0.1667, 0.3333, 0.41], ["N", 0.3333, 0.6667, 0.41], ["N", 0.3333, 0.1667, 0.41], ["N", 0.5, 0.5, 0.41], ["N", 0.6667, 0.8333, 0.41], ["N", 0.5, 0.0, 0.41], ["N", 0.6667, 0.3333, 0.41], ["N", 0.8333, 0.6667, 0.41], ["N", 0.8333, 0.1667, 0.41], ["Ga", 0.0, 0.5, 0.3691], ["Ga", 0.1667, 0.8333, 0.3691], ["Ga", 0.0, 0.0, 0.3691], ["Ga", 0.1667, 0.3333, 0.3691], ["Ga", 0.3333, 0.6667, 0.3691], ["Ga", 0.3333, 0.1667, 0.3691], ["Ga", 0.5, 0.5, 0.3691], ["Ga", 0.6667, 0.8333, 0.3691], ["Ga", 0.5, 0.0, 0.3691], ["Ga", 0.6667, 0.3333, 0.3691], ["Ga", 0.8333, 0.6667, 0.3691], ["Ga", 0.8333, 0.1667, 0.3691], ["N", 0.1667, 0.6667, 0.3558], ["N", 0.3333, 1.0, 0.3558], ["N", 0.1667, 0.1667, 0.3558], ["N", 0.3333, 0.5, 0.3558], ["N", 0.5, 0.8333, 0.3558], ["N", 0.5, 0.3333, 0.3558], ["N", 0.6667, 0.6667, 0.3558], ["N", 0.8333, 1.0, 0.3558], ["N", 0.6667, 0.1667, 0.3558], ["N", 0.8333, 0.5, 0.3558], ["N", 0.0, 0.8333, 0.3558], ["N", 1.0, 0.3333, 0.3558], ["H", 0.3333, 1.0, 0.3345], ["H", 0.1667, 0.1667, 0.3345], ["H", 0.3333, 0.5, 0.3345], ["H", 0.5, 0.8333, 0.3345], ["H", 0.6667, 0.6667, 0.3345], ["H", 0.6667, 0.1667, 0.3345], ["H", 0.8333, 0.5, 0.3345], ["H", 0.0, 0.8333, 0.3345], ["H", 1.0, 0.3333, 0.3345], ["Ga", 0.0042, 0.5026, 0.0008], ["Ga", 0.1695, 0.8419, 0.9987], ["Ga", 0.9774, 0.9864, 0.0004], ["Ga", 0.1653, 0.3347, 0.0029], ["Ga", 0.3358, 0.6719, 0.9996], ["Ga", 0.3309, 0.17, 0.0024], ["Ga", 0.5012, 0.5023, 0.0001], ["Ga", 0.6818, 0.8399, 0.9994], ["Ga", 0.5037, 0.0117, 0.0015], ["Ga", 0.6746, 0.3396, 0.0011], ["Ga", 0.8372, 0.6652, 0.9983], ["Ga", 0.8292, 0.1637, 0.9993], ["N", 0.1717, 0.6745, 0.0126], ["N", 0.3351, 0.0055, 0.0146], ["N", 0.1568, 0.1609, 0.0122], ["N", 0.3345, 0.5051, 0.0137], ["N", 0.5058, 0.8391, 0.0102], ["N", 0.5035, 0.3357, 0.013], ["N", 0.6687, 0.6667, 0.0121], ["N", 0.8308, 0.0072, 0.0169], ["N", 0.6695, 0.1735, 0.0147], ["N", 0.8377, 0.5014, 0.0146], ["N", 0.9997, 0.833, 0.0128], ["N", 0.9977, 0.3316, 0.0135], ["Ga", 0.1673, 0.668, 0.054], ["Ga", 0.3332, 0.0, 0.0549], ["Ga", 0.1642, 0.1649, 0.0543], ["Ga", 0.3341, 0.5014, 0.0547], ["Ga", 0.5015, 0.8343, 0.0535], ["Ga", 0.5014, 0.3338, 0.0544], ["Ga", 0.6679, 0.667, 0.0536], ["Ga", 0.8333, 0.0014, 0.0558], ["Ga", 0.668, 0.168, 0.0548], ["Ga", 0.8339, 0.5004, 0.0547], ["Ga", 1.0, 0.8328, 0.0538], ["Ga", 0.9983, 0.3323, 0.0544], ["N", 0.0, 0.5, 0.0676], ["N", 0.1667, 0.8333, 0.0676], ["N", 0.0, 0.0, 0.0676], ["N", 0.1667, 0.3333, 0.0676], ["N", 0.3333, 0.6667, 0.0676], ["N", 0.3333, 0.1667, 0.0676], ["N", 0.5, 0.5, 0.0676], ["N", 0.6667, 0.8333, 0.0676], ["N", 0.5, 0.0, 0.0676], ["N", 0.6667, 0.3333, 0.0676], ["N", 0.8333, 0.6667, 0.0676], ["N", 0.8333, 0.1667, 0.0676], ["Ga", 0.0, 0.5, 0.1085], ["Ga", 0.1667, 0.8333, 0.1085], ["Ga", 0.0, 0.0, 0.1085], ["Ga", 0.1667, 0.3333, 0.1085], ["Ga", 0.3333, 0.6667, 0.1085], ["Ga", 0.3333, 0.1667, 0.1085], ["Ga", 0.5, 0.5, 0.1085], ["Ga", 0.6667, 0.8333, 0.1085], ["Ga", 0.5, 0.0, 0.1085], ["Ga", 0.6667, 0.3333, 0.1085], ["Ga", 0.8333, 0.6667, 0.1085], ["Ga", 0.8333, 0.1667, 0.1085], ["N", 0.1667, 0.6667, 0.1219], ["N", 0.3333, 1.0, 0.1219], ["N", 0.1667, 0.1667, 0.1219], ["N", 0.3333, 0.5, 0.1219], ["N", 0.5, 0.8333, 0.1219], ["N", 0.5, 0.3333, 0.1219], ["N", 0.6667, 0.6667, 0.1219], ["N", 0.8333, 1.0, 0.1219], ["N", 0.6667, 0.1667, 0.1219], ["N", 0.8333, 0.5, 0.1219], ["N", 0.0, 0.8333, 0.1219], ["N", 1.0, 0.3333, 0.1219], ["Ga", 0.1667, 0.6667, 0.1628], ["Ga", 0.3333, 1.0, 0.1628], ["Ga", 0.1667, 0.1667, 0.1628], ["Ga", 0.3333, 0.5, 0.1628], ["Ga", 0.5, 0.8333, 0.1628], ["Ga", 0.5, 0.3333, 0.1628], ["Ga", 0.6667, 0.6667, 0.1628], ["Ga", 0.8333, 1.0, 0.1628], ["Ga", 0.6667, 0.1667, 0.1628], ["Ga", 0.8333, 0.5, 0.1628], ["Ga", 0.0, 0.8333, 0.1628], ["Ga", 1.0, 0.3333, 0.1628], ["N", 0.0, 0.5, 0.1762], ["N", 0.1667, 0.8333, 0.1762], ["N", 0.0, 0.0, 0.1762], ["N", 0.1667, 0.3333, 0.1762], ["N", 0.3333, 0.6667, 0.1762], ["N", 0.3333, 0.1667, 0.1762], ["N", 0.5, 0.5, 0.1762], ["N", 0.6667, 0.8333, 0.1762], ["N", 0.5, 0.0, 0.1762], ["N", 0.6667, 0.3333, 0.1762], ["N", 0.8333, 0.6667, 0.1762], ["N", 0.8333, 0.1667, 0.1762], ["Ga", 0.0, 0.5, 0.217], ["Ga", 0.1667, 0.8333, 0.217], ["Ga", 0.0, 0.0, 0.217], ["Ga", 0.1667, 0.3333, 0.217], ["Ga", 0.3333, 0.6667, 0.217], ["Ga", 0.3333, 0.1667, 0.217], ["Ga", 0.5, 0.5, 0.217], ["Ga", 0.6667, 0.8333, 0.217], ["Ga", 0.5, 0.0, 0.217], ["Ga", 0.6667, 0.3333, 0.217], ["Ga", 0.8333, 0.6667, 0.217], ["Ga", 0.8333, 0.1667, 0.217], ["N", 0.1667, 0.6667, 0.2304], ["N", 0.3333, 1.0, 0.2304], ["N", 0.1667, 0.1667, 0.2304], ["N", 0.3333, 0.5, 0.2304], ["N", 0.5, 0.8333, 0.2304], ["N", 0.5, 0.3333, 0.2304], ["N", 0.6667, 0.6667, 0.2304], ["N", 0.8333, 1.0, 0.2304], ["N", 0.6667, 0.1667, 0.2304], ["N", 0.8333, 0.5, 0.2304], ["N", 0.0, 0.8333, 0.2304], ["N", 1.0, 0.3333, 0.2304], ["H", 0.3333, 1.0, 0.2517], ["H", 0.1667, 0.1667, 0.2517], ["H", 0.3333, 0.5, 0.2517], ["H", 0.5, 0.8333, 0.2517], ["H", 0.6667, 0.6667, 0.2517], ["H", 0.6667, 0.1667, 0.2517], ["H", 0.8333, 0.5, 0.2517], ["H", 0.0, 0.8333, 0.2517], ["H", 1.0, 0.3333, 0.2517], ["O", 0.225, 0.1059, 0.8648], ["O", 0.4175, 0.8929, 0.9238], ["O", 0.1094, 0.924, 0.8237], ["Si", 0.3346, 0.342, 0.9491], ["O", 0.683, 0.1712, 0.6998], ["N", 0.8984, 0.8377, 0.6193], ["O", 0.6337, 0.1471, 0.9169], ["Al", 0.3803, 0.9345, 0.6552], ["O", 0.9327, 0.0022, 0.8602], ["Si", 0.5972, 0.4845, 0.8567], ["O", 0.349, 0.7362, 0.7875], ["Si", 0.9032, 0.0817, 0.8887], ["Al", 0.8646, 0.3049, 0.8551], ["O", 0.2118, 0.7541, 0.8293], ["O", 0.4252, 0.5145, 0.7709], ["O", 0.8866, 0.6088, 0.6372], ["Al", 0.6488, 0.4249, 0.7568], ["O", 0.5099, 0.0951, 0.965], ["O", 0.8338, 0.8918, 0.9714], ["Si", 0.4544, 0.9014, 0.7839], ["O", 0.8982, 0.3888, 0.666], ["Al", 0.0539, 0.9657, 0.7909], ["Al", 0.5093, 0.7512, 0.65], ["O", 0.9839, 0.8171, 0.77], ["O", 0.541, 0.4372, 0.7306], ["O", 0.5415, 0.672, 0.7226], ["Si", 0.1043, 0.771, 0.6903], ["O", 0.2248, 0.7676, 0.6679], ["Al", 0.7365, 0.992, 0.7492], ["Si", 0.4594, 0.5286, 0.7384], ["O", 0.7355, 0.5921, 0.7697], ["O", 0.4633, 0.9653, 0.8155], ["O", 0.984, 0.2362, 0.8347], ["N", 0.7715, 0.1125, 0.9618], ["O", 0.4493, 0.974, 0.6225], ["O", 0.3785, 0.0901, 0.9121], ["Al", 0.2766, 0.9277, 0.8225], ["Si", 0.2836, 0.666, 0.8184], ["Al", 0.4591, 0.4341, 0.7982], ["Si", 0.8345, 0.7442, 0.7558], ["Al", 0.4153, 0.6079, 0.8709], ["O", 0.2078, 0.8969, 0.9628], ["O", 0.3469, 0.0611, 0.6689], ["O", 0.4707, 0.469, 0.9626], ["O", 0.5973, 0.9359, 0.7716], ["Al", 0.5526, 0.4823, 0.6586], ["O", 0.4041, 0.6684, 0.9041], ["Al", 0.3647, 0.1443, 0.774], ["Si", 0.3076, 0.1695, 0.6544], ["O", 0.8552, 0.6189, 0.9629], ["Al", 0.6058, 0.0594, 0.8397], ["N", 0.3789, 0.3219, 0.6743], ["N", 0.4704, 0.3074, 0.8629], ["O", 0.577, 0.5095, 0.824], ["O", 0.5087, 0.3172, 0.7799], ["O", 0.8136, 0.7023, 0.7209], ["Al", 0.7611, 0.9527, 0.9453], ["Si", 0.794, 0.2656, 0.7248], ["Al", 0.0526, 0.9242, 0.8583], ["O", 0.3711, 0.9789, 0.768], ["O", 0.8919, 0.5259, 0.9142], ["O", 0.7839, 0.8587, 0.7531], ["O", 0.4568, 0.949, 0.715], ["Si", 0.0161, 0.373, 0.6842], ["N", 0.7148, 0.9559, 0.7116], ["Si", 0.9951, 0.7797, 0.6375], ["O", 0.9868, 0.6154, 0.6982], ["Al", 0.1658, 0.3651, 0.8325], ["O", 0.707, 0.2368, 0.8384], ["O", 0.1002, 0.2848, 0.6246], ["O", 0.1974, 0.3678, 0.9625], ["Si", 0.796, 0.8748, 0.6414], ["O", 0.5464, 0.5729, 0.8753], ["Al", 0.3161, 0.4567, 0.6826], ["O", 0.8262, 0.968, 0.9124], ["O", 0.3621, 0.1169, 0.8171], ["Si", 0.4364, 0.7567, 0.9315], ["Si", 0.1886, 0.3484, 0.8986], ["Al", 0.7116, 0.7913, 0.7095], ["O", 0.0439, 0.5195, 0.6236], ["O", 0.146, 0.4483, 0.9161], ["O", 0.3774, 0.1575, 0.7329], ["O", 0.8334, 0.1706, 0.8802], ["O", 0.3495, 0.6808, 0.6281], ["O", 0.7508, 0.5263, 0.8652], ["Si", 0.8858, 0.0613, 0.8301], ["Si", 0.6013, 0.9955, 0.699], ["O", 0.3214, 0.4162, 0.7192], ["Si", 0.3425, 0.2138, 0.8398], ["O", 0.9358, 0.0127, 0.8039], ["O", 0.3633, 0.2071, 0.6229], ["O", 0.2414, 0.4226, 0.8681], ["O", 0.063, 0.1902, 0.8979], ["Al", 0.34, 0.0439, 0.9485], ["O", 0.0138, 0.2262, 0.6778], ["O", 0.3185, 0.1915, 0.962], ["O", 0.7232, 0.9995, 0.8332], ["O", 0.8788, 0.0446, 0.6401], ["O", 0.581, 0.8165, 0.9487], ["O", 0.011, 0.7765, 0.8762], ["O", 0.0268, 0.8302, 0.6694], ["O", 0.3083, 0.6456, 0.9559], ["O", 0.957, 0.356, 0.7154], ["O", 0.2942, 0.313, 0.8212], ["Al", 0.1929, 0.6116, 0.6482], ["O", 0.4945, 0.0035, 0.8706], ["O", 0.7881, 0.1743, 0.751], ["O", 0.1824, 0.5013, 0.8135], ["O", 0.1753, 0.8689, 0.7163], ["O", 0.1387, 0.8229, 0.6213], ["O", 0.7321, 0.3439, 0.9593], ["O", 0.4714, 0.5921, 0.6666], ["O", 0.1952, 0.1021, 0.7753], ["Al", 0.9179, 0.5888, 0.8781], ["O", 0.5231, 0.9031, 0.6685], ["Si", 0.1576, 0.4909, 0.948], ["Al", 0.8085, 0.5495, 0.7046], ["Al", 0.3984, 0.2968, 0.7123], ["Si", 0.0365, 0.1678, 0.6487], ["O", 0.1363, 0.1015, 0.6536], ["N", 0.0191, 0.4928, 0.9615], ["Al", 0.3579, 0.2175, 0.8918], ["Si", 0.883, 0.459, 0.6382], ["O", 0.7569, 0.3968, 0.7321], ["O", 0.7573, 0.341, 0.6205], ["Si", 0.4886, 0.0287, 0.9025], ["O", 0.6849, 0.4912, 0.6789], ["O", 0.9712, 0.4757, 0.8637], ["O", 0.7372, 0.7962, 0.6705], ["O", 0.5796, 0.5101, 0.623], ["N", 0.3144, 0.3247, 0.9148], ["Al", 0.3367, 0.9809, 0.7296], ["N", 0.1792, 0.4948, 0.6755], ["Si", 0.8822, 0.508, 0.9464], ["O", 0.6466, 0.8247, 0.6241], ["O", 0.4008, 0.6827, 0.8409], ["Si", 0.6727, 0.176, 0.9496]]}, "structure_after_r2scan": {"lattice_angstrom": [[9.567, 5.524, 0.0], [-9.567, 5.524, 0.0], [0.0, 0.0, 47.865]], "sites_fractional": [["Ga", 0.0074, 0.506, 0.5846], ["Ga", 0.1687, 0.8344, 0.5839], ["Ga", 0.9909, 0.9803, 0.587], ["Ga", 0.1591, 0.3218, 0.5882], ["Ga", 0.3382, 0.6672, 0.5888], ["Ga", 0.3356, 0.1658, 0.5862], ["Ga", 0.5065, 0.4943, 0.5889], ["Ga", 0.6591, 0.8298, 0.584], ["Ga", 0.4921, 0.9964, 0.5868], ["Ga", 0.6739, 0.3379, 0.5872], ["Ga", 0.8313, 0.6764, 0.5865], ["Ga", 0.8317, 0.1684, 0.582], ["N", 0.1756, 0.6684, 0.5727], ["N", 0.3314, 0.0011, 0.5714], ["N", 0.1593, 0.1561, 0.5743], ["N", 0.3323, 0.4931, 0.5764], ["N", 0.496, 0.8311, 0.5724], ["N", 0.5053, 0.3313, 0.5726], ["N", 0.6637, 0.6665, 0.5721], ["N", 0.832, 0.9989, 0.5737], ["N", 0.6626, 0.163, 0.573], ["N", 0.8389, 0.5099, 0.5733], ["N", 0.0009, 0.8286, 0.5699], ["N", 0.9996, 0.3342, 0.5724], ["Ga", 0.169, 0.6676, 0.532], ["Ga", 0.3331, 0.0008, 0.5316], ["Ga", 0.1657, 0.1646, 0.533], ["Ga", 0.3339, 0.4993, 0.5338], ["Ga", 0.4984, 0.8328, 0.532], ["Ga", 0.501, 0.3334, 0.5324], ["Ga", 0.6663, 0.6656, 0.5319], ["Ga", 0.8338, 0.9991, 0.5318], ["Ga", 0.6644, 0.166, 0.532], ["Ga", 0.8338, 0.5021, 0.5324], ["Ga", 0.0, 0.8326, 0.5308], ["Ga", 0.0012, 0.3343, 0.5315], ["N", 0.0, 0.5, 0.5185], ["N", 0.1667, 0.8333, 0.5185], ["N", 0.0, 0.0, 0.5185], ["N", 0.1667, 0.3333, 0.5185], ["N", 0.3333, 0.6667, 0.5185], ["N", 0.3333, 0.1667, 0.5185], ["N", 0.5, 0.5, 0.5185], ["N", 0.6667, 0.8333, 0.5185], ["N", 0.5, 0.0, 0.5185], ["N", 0.6667, 0.3333, 0.5185], ["N", 0.8333, 0.6667, 0.5185], ["N", 0.8333, 0.1667, 0.5185], ["Ga", 0.0, 0.5, 0.4777], ["Ga", 0.1667, 0.8333, 0.4777], ["Ga", 0.0, 0.0, 0.4777], ["Ga", 0.1667, 0.3333, 0.4777], ["Ga", 0.3333, 0.6667, 0.4777], ["Ga", 0.3333, 0.1667, 0.4777], ["Ga", 0.5, 0.5, 0.4777], ["Ga", 0.6667, 0.8333, 0.4777], ["Ga", 0.5, 0.0, 0.4777], ["Ga", 0.6667, 0.3333, 0.4777], ["Ga", 0.8333, 0.6667, 0.4777], ["Ga", 0.8333, 0.1667, 0.4777], ["N", 0.1667, 0.6667, 0.4643], ["N", 0.3333, 1.0, 0.4643], ["N", 0.1667, 0.1667, 0.4643], ["N", 0.3333, 0.5, 0.4643], ["N", 0.5, 0.8333, 0.4643], ["N", 0.5, 0.3333, 0.4643], ["N", 0.6667, 0.6667, 0.4643], ["N", 0.8333, 1.0, 0.4643], ["N", 0.6667, 0.1667, 0.4643], ["N", 0.8333, 0.5, 0.4643], ["N", 0.0, 0.8333, 0.4643], ["N", 1.0, 0.3333, 0.4643], ["Ga", 0.1667, 0.6667, 0.4234], ["Ga", 0.3333, 1.0, 0.4234], ["Ga", 0.1667, 0.1667, 0.4234], ["Ga", 0.3333, 0.5, 0.4234], ["Ga", 0.5, 0.8333, 0.4234], ["Ga", 0.5, 0.3333, 0.4234], ["Ga", 0.6667, 0.6667, 0.4234], ["Ga", 0.8333, 1.0, 0.4234], ["Ga", 0.6667, 0.1667, 0.4234], ["Ga", 0.8333, 0.5, 0.4234], ["Ga", 0.0, 0.8333, 0.4234], ["Ga", 1.0, 0.3333, 0.4234], ["N", 0.0, 0.5, 0.41], ["N", 0.1667, 0.8333, 0.41], ["N", 0.0, 0.0, 0.41], ["N", 0.1667, 0.3333, 0.41], ["N", 0.3333, 0.6667, 0.41], ["N", 0.3333, 0.1667, 0.41], ["N", 0.5, 0.5, 0.41], ["N", 0.6667, 0.8333, 0.41], ["N", 0.5, 0.0, 0.41], ["N", 0.6667, 0.3333, 0.41], ["N", 0.8333, 0.6667, 0.41], ["N", 0.8333, 0.1667, 0.41], ["Ga", 0.0, 0.5, 0.3691], ["Ga", 0.1667, 0.8333, 0.3691], ["Ga", 0.0, 0.0, 0.3691], ["Ga", 0.1667, 0.3333, 0.3691], ["Ga", 0.3333, 0.6667, 0.3691], ["Ga", 0.3333, 0.1667, 0.3691], ["Ga", 0.5, 0.5, 0.3691], ["Ga", 0.6667, 0.8333, 0.3691], ["Ga", 0.5, 0.0, 0.3691], ["Ga", 0.6667, 0.3333, 0.3691], ["Ga", 0.8333, 0.6667, 0.3691], ["Ga", 0.8333, 0.1667, 0.3691], ["N", 0.1667, 0.6667, 0.3558], ["N", 0.3333, 1.0, 0.3558], ["N", 0.1667, 0.1667, 0.3558], ["N", 0.3333, 0.5, 0.3558], ["N", 0.5, 0.8333, 0.3558], ["N", 0.5, 0.3333, 0.3558], ["N", 0.6667, 0.6667, 0.3558], ["N", 0.8333, 1.0, 0.3558], ["N", 0.6667, 0.1667, 0.3558], ["N", 0.8333, 0.5, 0.3558], ["N", 0.0, 0.8333, 0.3558], ["N", 1.0, 0.3333, 0.3558], ["H", 0.3333, 1.0, 0.3345], ["H", 0.1667, 0.1667, 0.3345], ["H", 0.3333, 0.5, 0.3345], ["H", 0.5, 0.8333, 0.3345], ["H", 0.6667, 0.6667, 0.3345], ["H", 0.6667, 0.1667, 0.3345], ["H", 0.8333, 0.5, 0.3345], ["H", 0.0, 0.8333, 0.3345], ["H", 1.0, 0.3333, 0.3345], ["Ga", 0.0031, 0.5015, 0.0005], ["Ga", 0.1688, 0.8402, 0.9986], ["Ga", 0.9771, 0.986, 0.9998], ["Ga", 0.1644, 0.3339, 0.0027], ["Ga", 0.3348, 0.6707, 0.9993], ["Ga", 0.3307, 0.1692, 0.0022], ["Ga", 0.4997, 0.5005, 0.9994], ["Ga", 0.6799, 0.8386, 0.9982], ["Ga", 0.5029, 0.0108, 0.0014], ["Ga", 0.674, 0.3386, 0.0008], ["Ga", 0.8369, 0.6646, 0.998], ["Ga", 0.8279, 0.1619, 0.9991], ["N", 0.171, 0.6729, 0.0127], ["N", 0.3345, 0.005, 0.0146], ["N", 0.157, 0.161, 0.0123], ["N", 0.3341, 0.5043, 0.0135], ["N", 0.5044, 0.8381, 0.0104], ["N", 0.503, 0.3352, 0.013], ["N", 0.6678, 0.6658, 0.0116], ["N", 0.8292, 0.0048, 0.0166], ["N", 0.6688, 0.1726, 0.0147], ["N", 0.8372, 0.5006, 0.0145], ["N", 0.9991, 0.8325, 0.0127], ["N", 0.9972, 0.3307, 0.0135], ["Ga", 0.1673, 0.668, 0.0538], ["Ga", 0.3332, 1.0, 0.0547], ["Ga", 0.1639, 0.1647, 0.0541], ["Ga", 0.3341, 0.5014, 0.0544], ["Ga", 0.5013, 0.8341, 0.0533], ["Ga", 0.5014, 0.3339, 0.0542], ["Ga", 0.6676, 0.667, 0.0533], ["Ga", 0.833, 0.0012, 0.0555], ["Ga", 0.6679, 0.1679, 0.0547], ["Ga", 0.8338, 0.5002, 0.0545], ["Ga", 0.9998, 0.8329, 0.0536], ["Ga", 0.9982, 0.3322, 0.0542], ["N", 0.0, 0.5, 0.0676], ["N", 0.1667, 0.8333, 0.0676], ["N", 0.0, 0.0, 0.0676], ["N", 0.1667, 0.3333, 0.0676], ["N", 0.3333, 0.6667, 0.0676], ["N", 0.3333, 0.1667, 0.0676], ["N", 0.5, 0.5, 0.0676], ["N", 0.6667, 0.8333, 0.0676], ["N", 0.5, 0.0, 0.0676], ["N", 0.6667, 0.3333, 0.0676], ["N", 0.8333, 0.6667, 0.0676], ["N", 0.8333, 0.1667, 0.0676], ["Ga", 0.0, 0.5, 0.1085], ["Ga", 0.1667, 0.8333, 0.1085], ["Ga", 0.0, 0.0, 0.1085], ["Ga", 0.1667, 0.3333, 0.1085], ["Ga", 0.3333, 0.6667, 0.1085], ["Ga", 0.3333, 0.1667, 0.1085], ["Ga", 0.5, 0.5, 0.1085], ["Ga", 0.6667, 0.8333, 0.1085], ["Ga", 0.5, 0.0, 0.1085], ["Ga", 0.6667, 0.3333, 0.1085], ["Ga", 0.8333, 0.6667, 0.1085], ["Ga", 0.8333, 0.1667, 0.1085], ["N", 0.1667, 0.6667, 0.1219], ["N", 0.3333, 1.0, 0.1219], ["N", 0.1667, 0.1667, 0.1219], ["N", 0.3333, 0.5, 0.1219], ["N", 0.5, 0.8333, 0.1219], ["N", 0.5, 0.3333, 0.1219], ["N", 0.6667, 0.6667, 0.1219], ["N", 0.8333, 1.0, 0.1219], ["N", 0.6667, 0.1667, 0.1219], ["N", 0.8333, 0.5, 0.1219], ["N", 0.0, 0.8333, 0.1219], ["N", 1.0, 0.3333, 0.1219], ["Ga", 0.1667, 0.6667, 0.1628], ["Ga", 0.3333, 1.0, 0.1628], ["Ga", 0.1667, 0.1667, 0.1628], ["Ga", 0.3333, 0.5, 0.1628], ["Ga", 0.5, 0.8333, 0.1628], ["Ga", 0.5, 0.3333, 0.1628], ["Ga", 0.6667, 0.6667, 0.1628], ["Ga", 0.8333, 1.0, 0.1628], ["Ga", 0.6667, 0.1667, 0.1628], ["Ga", 0.8333, 0.5, 0.1628], ["Ga", 0.0, 0.8333, 0.1628], ["Ga", 1.0, 0.3333, 0.1628], ["N", 0.0, 0.5, 0.1762], ["N", 0.1667, 0.8333, 0.1762], ["N", 0.0, 0.0, 0.1762], ["N", 0.1667, 0.3333, 0.1762], ["N", 0.3333, 0.6667, 0.1762], ["N", 0.3333, 0.1667, 0.1762], ["N", 0.5, 0.5, 0.1762], ["N", 0.6667, 0.8333, 0.1762], ["N", 0.5, 0.0, 0.1762], ["N", 0.6667, 0.3333, 0.1762], ["N", 0.8333, 0.6667, 0.1762], ["N", 0.8333, 0.1667, 0.1762], ["Ga", 0.0, 0.5, 0.217], ["Ga", 0.1667, 0.8333, 0.217], ["Ga", 0.0, 0.0, 0.217], ["Ga", 0.1667, 0.3333, 0.217], ["Ga", 0.3333, 0.6667, 0.217], ["Ga", 0.3333, 0.1667, 0.217], ["Ga", 0.5, 0.5, 0.217], ["Ga", 0.6667, 0.8333, 0.217], ["Ga", 0.5, 0.0, 0.217], ["Ga", 0.6667, 0.3333, 0.217], ["Ga", 0.8333, 0.6667, 0.217], ["Ga", 0.8333, 0.1667, 0.217], ["N", 0.1667, 0.6667, 0.2304], ["N", 0.3333, 1.0, 0.2304], ["N", 0.1667, 0.1667, 0.2304], ["N", 0.3333, 0.5, 0.2304], ["N", 0.5, 0.8333, 0.2304], ["N", 0.5, 0.3333, 0.2304], ["N", 0.6667, 0.6667, 0.2304], ["N", 0.8333, 1.0, 0.2304], ["N", 0.6667, 0.1667, 0.2304], ["N", 0.8333, 0.5, 0.2304], ["N", 0.0, 0.8333, 0.2304], ["N", 1.0, 0.3333, 0.2304], ["H", 0.3333, 1.0, 0.2517], ["H", 0.1667, 0.1667, 0.2517], ["H", 0.3333, 0.5, 0.2517], ["H", 0.5, 0.8333, 0.2517], ["H", 0.6667, 0.6667, 0.2517], ["H", 0.6667, 0.1667, 0.2517], ["H", 0.8333, 0.5, 0.2517], ["H", 0.0, 0.8333, 0.2517], ["H", 1.0, 0.3333, 0.2517], ["O", 0.2141, 0.0934, 0.8647], ["O", 0.4231, 0.8914, 0.9238], ["O", 0.0992, 0.9148, 0.8234], ["Si", 0.3289, 0.3355, 0.9488], ["O", 0.6769, 0.1651, 0.6997], ["N", 0.8931, 0.8308, 0.6195], ["O", 0.6314, 0.149, 0.917], ["Al", 0.3761, 0.9254, 0.6549], ["O", 0.9256, 0.9972, 0.8597], ["Si", 0.5878, 0.4729, 0.8568], ["O", 0.3368, 0.7266, 0.7883], ["Si", 0.8924, 0.0758, 0.8876], ["Al", 0.858, 0.3001, 0.8534], ["O", 0.2015, 0.7453, 0.8303], ["O", 0.4182, 0.5034, 0.7709], ["O", 0.8873, 0.6033, 0.6366], ["Al", 0.6423, 0.4147, 0.7571], ["O", 0.5077, 0.0935, 0.9651], ["O", 0.8374, 0.8948, 0.9706], ["Si", 0.4451, 0.8909, 0.7846], ["O", 0.8965, 0.3807, 0.666], ["Al", 0.046, 0.9587, 0.7905], ["Al", 0.5173, 0.747, 0.6519], ["O", 0.9761, 0.8108, 0.7695], ["O", 0.5353, 0.4271, 0.7306], ["O", 0.53, 0.6583, 0.7218], ["Si", 0.0986, 0.7618, 0.6904], ["O", 0.2189, 0.7593, 0.6677], ["Al", 0.7257, 0.9826, 0.7497], ["Si", 0.4508, 0.5161, 0.7384], ["O", 0.7285, 0.5822, 0.7696], ["O", 0.4539, 0.9561, 0.816], ["O", 0.9775, 0.2286, 0.834], ["N", 0.7686, 0.1101, 0.9616], ["O", 0.4447, 0.9669, 0.6221], ["O", 0.3743, 0.0832, 0.9122], ["Al", 0.2663, 0.9178, 0.8228], ["Si", 0.2734, 0.6575, 0.8194], ["Al", 0.4508, 0.423, 0.7984], ["Si", 0.8258, 0.7343, 0.7558], ["Al", 0.409, 0.5994, 0.8713], ["O", 0.2074, 0.8917, 0.9626], ["O", 0.3407, 0.051, 0.668], ["O", 0.4657, 0.463, 0.9621], ["O", 0.5864, 0.9216, 0.772], ["Al", 0.5489, 0.4722, 0.6583], ["O", 0.4051, 0.663, 0.9049], ["Al", 0.3568, 0.1346, 0.7745], ["Si", 0.3041, 0.1618, 0.6541], ["O", 0.8547, 0.6174, 0.9628], ["Al", 0.6012, 0.0544, 0.839], ["N", 0.3757, 0.3124, 0.6742], ["N", 0.46, 0.2961, 0.8628], ["O", 0.5677, 0.4997, 0.8242], ["O", 0.5015, 0.3073, 0.7801], ["O", 0.8056, 0.6932, 0.7206], ["Al", 0.7589, 0.9506, 0.9448], ["Si", 0.7862, 0.2572, 0.7252], ["Al", 0.0417, 0.9148, 0.8578], ["O", 0.3638, 0.9696, 0.7683], ["O", 0.8853, 0.519, 0.9139], ["O", 0.77, 0.8447, 0.7524], ["O", 0.4505, 0.9417, 0.7152], ["Si", 0.0126, 0.3643, 0.6848], ["N", 0.7069, 0.9486, 0.7121], ["Si", 0.992, 0.7748, 0.6377], ["O", 0.9797, 0.6059, 0.6977], ["Al", 0.1589, 0.3569, 0.8326], ["O", 0.7039, 0.2308, 0.8355], ["O", 0.0948, 0.2786, 0.624], ["O", 0.1942, 0.3649, 0.9625], ["Si", 0.7904, 0.8706, 0.641], ["O", 0.5389, 0.5629, 0.8754], ["Al", 0.313, 0.4473, 0.683], ["O", 0.8107, 0.9614, 0.9111], ["O", 0.3522, 0.1065, 0.8171], ["Si", 0.4372, 0.7534, 0.9318], ["Si", 0.1796, 0.3394, 0.8987], ["Al", 0.7024, 0.784, 0.7113], ["O", 0.0471, 0.5165, 0.624], ["O", 0.1442, 0.445, 0.916], ["O", 0.3702, 0.1466, 0.7331], ["O", 0.8233, 0.1645, 0.8786], ["O", 0.3514, 0.6765, 0.6289], ["O", 0.7401, 0.5097, 0.8653], ["Si", 0.8777, 0.0541, 0.8294], ["Si", 0.5952, 0.9898, 0.6993], ["O", 0.3135, 0.4014, 0.7193], ["Si", 0.3322, 0.2029, 0.8399], ["O", 0.9279, 0.0063, 0.8031], ["O", 0.362, 0.2039, 0.6228], ["O", 0.2344, 0.4131, 0.8682], ["O", 0.05, 0.1836, 0.8984], ["Al", 0.3371, 0.0406, 0.9485], ["O", 0.0089, 0.2172, 0.6776], ["O", 0.3142, 0.1862, 0.9621], ["O", 0.7147, 0.9898, 0.8325], ["O", 0.8759, 0.0401, 0.6392], ["O", 0.5793, 0.8115, 0.9503], ["O", 0.9978, 0.7665, 0.8757], ["O", 0.0211, 0.8228, 0.6698], ["O", 0.3068, 0.6433, 0.9561], ["O", 0.9493, 0.3435, 0.7157], ["O", 0.2853, 0.3026, 0.8212], ["Al", 0.1949, 0.6045, 0.6491], ["O", 0.4953, 0.0033, 0.8706], ["O", 0.7742, 0.164, 0.7515], ["O", 0.1751, 0.493, 0.8139], ["O", 0.1692, 0.8586, 0.7164], ["O", 0.1363, 0.8243, 0.6213], ["O", 0.7303, 0.3422, 0.9597], ["O", 0.4656, 0.5787, 0.6658], ["O", 0.188, 0.0944, 0.7752], ["Al", 0.9096, 0.5789, 0.8774], ["O", 0.5189, 0.8975, 0.6686], ["Si", 0.1559, 0.4886, 0.9478], ["Al", 0.8022, 0.5409, 0.7047], ["Al", 0.3925, 0.2854, 0.7124], ["Si", 0.0335, 0.1625, 0.6484], ["O", 0.1328, 0.0951, 0.6525], ["N", 0.0172, 0.4906, 0.9612], ["Al", 0.3473, 0.206, 0.8915], ["Si", 0.8855, 0.4543, 0.6385], ["O", 0.7507, 0.3891, 0.732], ["O", 0.7652, 0.3368, 0.6194], ["Si", 0.4883, 0.0271, 0.9024], ["O", 0.684, 0.4851, 0.678], ["O", 0.9662, 0.4685, 0.8632], ["O", 0.7173, 0.7921, 0.6697], ["O", 0.5818, 0.5039, 0.6227], ["N", 0.3036, 0.3128, 0.9148], ["Al", 0.3294, 0.9703, 0.7301], ["N", 0.1762, 0.4855, 0.6762], ["Si", 0.8801, 0.5058, 0.9461], ["O", 0.643, 0.8214, 0.6233], ["O", 0.3913, 0.6753, 0.8419], ["Si", 0.6702, 0.1748, 0.9496]]}, "definitions": "The barrier for holes is the channel's valence edge less the insulator's, and that for electrons is the insulator's conduction edge less the channel's. By our own rule, the glass's valence edge passes over one filled level for every 20 anions, which in oxides usually puts it 0.2 to 0.7 eV under the highest, and with nitrogen can put it further. Its conduction edge passes over up to as many empty levels that are spread over fewer than ten atoms.", "run_times": ["r²SCAN and HSE06 on the channel's crystal (4 atoms): 11 s on 16 vCPUs (Intel Xeon).", "melt, quench and vibrations of the glass with PET-MAD, 6 runs (123 atoms): 2,632 to 2,763 s each on 4 vCPUs (AMD EPYC).", "r²SCAN relaxation of the glass in the DFT code, 6 runs (123 atoms): 181 to 323 s each on 16 vCPUs (AMD EPYC, Intel Xeon).", "levels of the glass in the DFT code, once with HSE06 and twice with dielectric-dependent PBE0, 6 runs (123 atoms): 155 to 327 s each on 16 vCPUs (AMD EPYC).", "melt and quench of the insulator on the channel with PET-MAD, 10 runs (305 atoms): 1,427 to 2,231 s each on 16 vCPUs (AMD EPYC).", "r²SCAN relaxation of the stack in the DFT code, 10 runs (395 atoms): 402 to 655 s each on 16 vCPUs (AMD EPYC, Intel Xeon)."]}